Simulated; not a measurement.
{"formula": "ZnBe3Se4", "space_group": "P-43m", "property": "orbital make-up of the electronic states", "method": {"name": "r²SCAN, with Löwdin's projections of the states", "program": "our DFT code", "known_error": "In our tests on 61 crystals, our DFT code and VASP agreed within 0.05 eV on a centre and 1 point on a share nine times in ten, but another choice of orbitals often changes a share by 10 to 60% of itself, and typically moves a centre by 0.1 eV, or by 0.3 for an early metal's d and 0.7 for a metal's p."}, "notes": ["Our DFT code projects the states on free atoms' orbitals, made orthogonal by Löwdin's method, and our own script averages over energy, so counts and shares are approximate.", "A shell's centre is the mean energy of the middle 80% of its filled states, over all its element's atoms, and its marks are the means around their 10% and 90% points. Its count includes its share of the bonds, so a formally empty shell has one too.", "In our tests against measurement (in arXiv:1505.05245 and arXiv:2007.11150), r²SCAN put the d states of Zn and Cd 1.6 to 3.2 eV too high.", "Energies are from the valence-band top, and states are counted down to −17 eV. A shell may have gaps between its marks, so its centre is a mean and needn't be a level. Weight in a distant band can pull a mark far out, and the centre too.", "The shares of the highest filled and the lowest empty state are means over any states that are degenerate with them. Those within 0.3 eV can differ, since a flatter band nearby can outweigh that state.", "These states are calculated without spin–orbit coupling, which would split Se 4p.", "The remaining notes are on the crystal's structure and ground state.", "The gap in r²SCAN is typically 20 to 30% too narrow, by our tests."], "caution": "Some of these results are doubtful; see the notes after them.", "structure": {"cell": {"a": 5.293}, "sites": [["Zn", "1a", 0, 0, 0], ["Be", "3c", 0, 0.5, 0.5], ["Se", "4e", 0.2618, 0.2618, 0.2618]], "relaxed_in": "r²SCAN", "starting_structure": "a calculated one, made by putting other elements into a structure from the Materials Project or the Crystallography Open Database and relaxing it with the learned potential PET-OMat"}, "values": {"filled_shells": {"Zn 3d": {"electrons_per_atom": 10.0, "centre_eV": -6.35, "lower_mark_eV": -6.5, "upper_mark_eV": -5.7}, "Se 4p": {"electrons_per_atom": 4.6, "centre_eV": -2.72, "lower_mark_eV": -5.1, "upper_mark_eV": -0.8}}, "shares_within_0.3_eV_of_the_valence_band_top_percent": {"Se 4p": 91, "Zn 3d": 3, "the rest": 6}, "shares_within_0.3_eV_of_the_conduction_band_bottom_percent": {"Se 4p": 2, "the rest": 98}, "shares_of_the_highest_filled_state_percent": {"Se 4p": 93, "Zn 3d": 2, "the rest": 5}, "shares_of_the_lowest_empty_state_percent": {"Se 4p": 1, "the rest": 99}}, "ground_state": {"method": "r²SCAN", "program": "our DFT code", "energy_above_hull_meV_per_atom": 25, "magnetic_order": "none"}, "notes_on_the_results": {"notes": ["The rest of the states lies in shells that aren't named, such as most elements' outer s, or in no orbital, as between the atoms. At the conduction-band bottom it is so large that the named shells are a poor description. Most metals' empty p shells aren't projected on, so their neighbours' counts and shares take in part of that weight."]}, "run_times": {"this_property": ["Our DFT code, r²SCAN single point with density of states (8 atoms, 5×5×5 k-mesh, 11×11×11 k-mesh for the density of states): 17 s on 4 vCPUs (AMD EPYC)."]}}